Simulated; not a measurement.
{"formula": "As2S3", "space_group": "P2_1/c", "property": "infrared spectrum", "method": {"name": "r²SCAN+rVV10, from the harmonic vibrations at Γ and the Born charges, with the response to a field in r²SCAN", "program": "dft", "known_error": "In our tests of r²SCAN on 200 measured infrared and Raman lines of 41 crystals, half of the frequencies were within 1.6% and nine in ten within 7%, soft ones worst, but no intensity was compared with a measurement."}, "notes": ["By symmetry, the optical modes are 15Ag + 15Bg, seen in Raman spectra alone; and 14Au + 13Bu, seen in infrared spectra alone.", "The lines are at their harmonic, transverse frequencies. Stability away from Γ wasn't calculated. Only some are described one by one, mostly the strongest. Intensities are areas, averaged over directions and for a mole of the formula as it's written. A relative one has the largest as 100, and is null where symmetry forbids the line. Brackets give the direction of the field that is absorbed. Only the main shares of the kinetic energy are given. A line with no motion named may still stretch bonds.", "The remaining notes are on the crystal's structure and ground state.", "The gap in r²SCAN+rVV10 is typically 20 to 30% too narrow, by our tests."], "structure": {"cell": {"a": 4.28, "b": 9.634, "c": 12.196, "beta": 110.06}, "sites": [["As", "4e", 0.0988, 0.3074, 0.2342], ["As", "4e", 0.3759, 0.179, 0.0129], ["S", "4e", 0.0572, 0.706, 0.1224], ["S", "4e", 0.1669, 0.1027, 0.1516], ["S", "4e", 0.3868, 0.6222, 0.9006]], "relaxed_in": "r²SCAN+rVV10", "starting_structure": "a measured one from the Crystallography Open Database"}, "values": {"infrared_active_lines": 27, "strongest_line_cm-1": 282, "its_intensity_km_per_mol": 515, "total_intensity_km_per_mol": 1155, "highest_polar_longitudinal_frequency_cm-1": 396, "lines": [{"frequency_cm-1": 26, "symmetry": "Ag", "relative_intensity": null, "raman_active": true, "kinetic_energy": "As 60%, S 40%"}, {"frequency_cm-1": 136, "symmetry": "Bu (⊥ b)", "relative_intensity": 9, "raman_active": false, "kinetic_energy": "S 74%, As 26%"}, {"frequency_cm-1": 181, "symmetry": "Bu (⊥ b)", "relative_intensity": 19, "raman_active": false, "kinetic_energy": "S 77%, As 23%"}, {"frequency_cm-1": 282, "symmetry": "Bu (⊥ b)", "relative_intensity": 100, "raman_active": false, "kinetic_energy": "S 76%, As 24%", "motion": "stretches As–S"}, {"frequency_cm-1": 302, "symmetry": "Bu (⊥ b)", "relative_intensity": 47, "raman_active": false, "kinetic_energy": "S 72%, As 28%", "motion": "stretches As–S"}, {"frequency_cm-1": 345, "symmetry": "Bu (⊥ b)", "relative_intensity": 6, "raman_active": false, "kinetic_energy": "S 82%, As 18%", "motion": "stretches As–S"}, {"frequency_cm-1": 352, "symmetry": "Bu (⊥ b)", "relative_intensity": 9, "raman_active": false, "kinetic_energy": "S 79%, As 21%", "motion": "stretches As–S"}, {"frequency_cm-1": 379, "symmetry": "Bu (⊥ b)", "relative_intensity": 8, "raman_active": false, "kinetic_energy": "S 70%, As 30%", "motion": "stretches As–S"}, {"frequency_cm-1": 388, "symmetry": "Au (∥ b)", "relative_intensity": 13, "raman_active": false, "kinetic_energy": "S 67%, As 33%", "motion": "stretches As–S"}, {"frequency_cm-1": 399, "symmetry": "Bg", "relative_intensity": null, "raman_active": true, "kinetic_energy": "S 67%, As 33%", "motion": "stretches As–S"}], "all_absorbing_lines_cm-1": [53, 63, 66, 98, 101, 136, 140, 143, 151, 153, 160, 171, 181, 190, 202, 282, 294, 302, 320, 337, 345, 351, 352, 362, 364, 379, 388], "their_relative_intensities": [0, 0, 0, 0, 0, 9, 0, 0, 1, 1, 2, 0, 19, 0, 1, 100, 0, 47, 1, 2, 6, 2, 9, 4, 0, 8, 13]}, "ground_state": {"method": "r²SCAN+rVV10", "program": "dft", "energy_above_hull_meV_per_atom": 0, "magnetic_order": "none"}, "notes_on_the_results": {"notes": ["The Born charges, as means over directions and each element's atoms, are 2.13 for As and −1.42 for S."]}, "run_times": {"this_property": ["r²SCAN+rVV10 finite-difference Γ-point phonons with their ground state (20 atoms, 45 k-points): 15 min on 16 vCPUs (Intel Xeon).", "r²SCAN DFPT permittivity and Born charges with their ground state (20 atoms, 45 k-points, 720-point k-mesh for the field's response in a reduced basis): 12 min on 16 vCPUs (Intel Xeon).", "Together these used 7.4 vCPU-hours."]}}